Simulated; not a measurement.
{"formula": "Mn2Cu3Au4", "space_group": "C2/m", "property": "magnetic moments under pressure", "method": {"name": "r²SCAN, from cells of slightly less and more volume with the shape and atoms relaxed, at 0 K", "program": "dft", "known_error": "In our tests of r²SCAN on three strongly magnetic metals, the net moment's fall with pressure was within 12% of the measured one in two of them, but three times too small in YFe₂, and in 29 crystals whose d ln m/d ln V was 1 or more, another meta-GGA found no magnetic order in half, and typically differed by a factor of two in the rest."}, "notes": ["The values leave out spin–orbit coupling.", "The remaining notes are on the crystal's structure and ground state.", "r²SCAN can give a metal moments that are too large, or that the real one lacks, and can choose the wrong order."], "caution": "The crystal's structure or ground state is in some doubt; see the notes after the results.", "structure": {"cell": {"a": 8.633, "b": 3.952, "c": 8.284, "beta": 107.22}, "sites": [["Mn", "4i", 0.3199, 0, 0.7693], ["Cu", "2a", 0, 0, 0], ["Cu", "4i", 0.34, 0, 0.4485], ["Au", "4i", 0.0197, 0, 0.3382], ["Au", "4i", 0.3407, 0, 0.1118]], "relaxed_in": "r²SCAN", "starting_structure": "a calculated one from the Alexandria database"}, "values": {"log_moment_slope_with_log_volume": 0.28, "hydrostatic_bulk_modulus_GPa": 140}, "ground_state": {"method": "r²SCAN", "program": "dft", "energy_above_hull_meV_per_atom": 34, "magnetic_order": "ferromagnetic", "kind_of_order_is_decided_in_this_method": false}, "notes_on_the_results": {"notes": ["With 2% less and more volume (steps of 0.02 in ln V), and the shape and atoms relaxed, in the same magnetic order, the pressure changes by +2.94 and −2.64 GPa, which is a bulk modulus of 140 GPa. Each 1% of volume changes a by 0.34%, b by 0.32% and c by 0.35%, and the angles too.", "The integral of the spin density's size, which is 1.06 μB per atom, changes by −0.57% when squeezed and by +0.55% when stretched, so d ln m/d ln V is 0.28. The net moment changes by −0.062 and +0.060 μB per formula unit.", "The remaining notes are on the crystal's structure and ground state.", "The magnetic order is undecided, since the lowest states are too close to rank with confidence."]}, "run_times": {"this_property": ["r²SCAN relaxation in a fixed cell, 9 runs (9 atoms, 675 k-points, spin-polarised): from 28 s (2 steps) to 94 s (4 steps) on 16 vCPUs, summing to 8.4 min."]}}